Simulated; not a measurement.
{"material": "β-Al₀.₅Ga₁.₅O₃/β-Al₀.₇₅Ga₁.₂₅O₃ on β-Al₀.₅Ga₁.₅O₃(010)", "family": "junctions of β-Ga₂O₃'s alloys", "design": {"substrate": "beta-Al0.5Ga1.5O3", "face": "010", "first": "beta-Al0.5Ga1.5O3", "second": "beta-Al0.75Ga1.25O3"}, "junction": "β-Al₀.₅Ga₁.₅O₃/β-Al₀.₇₅Ga₁.₂₅O₃ on β-Al₀.₅Ga₁.₅O₃(010)", "structure": "β-gallia", "substrate": "β-Al₀.₅Ga₁.₅O₃", "face": "(010)", "method": {"program": "dft", "version": "0.2.0 for most permittivities and relaxations of superlattices", "settings": "PAW at 520 eV. Each layer is relaxed in r²SCAN as a strained bulk crystal. Its band edges are those of a dielectric-dependent hybrid, which is PBE0 with its share of exact exchange set once to the inverse of the layer's electronic permittivity in r²SCAN. r²SCAN adds the shifts from a finer k-mesh and from spin–orbit coupling. The potentials at the atoms of an r²SCAN superlattice line up the two layers, whose middles are held while the interfaces relax, and the barriers are the mean of its two interfaces'."}, "check_against_measurements": {"summary": "The barrier for electrons was compared with 10 measured junctions of β-(Al,Ga)₂O₃ on β-Ga₂O₃ (Bhuiyan et al., 2020, 2021 and 2023; Wakabayashi et al., 2018), each a valence offset from photoemission plus measured gaps, with up to 52% Al, which was rounded to eighths. Its mean error was 0.07 eV in a value and 0.12 eV in a change between two junctions, but nine of the ten come from one laboratory and are uncertain by 0.15 to 0.2 eV, and four are on (100), which isn't offered here since its calculated value depends by up to 0.2 eV on where the alloy's cell is cut. The barrier for holes, on which the type of alignment rests, failed its check, and the face's effect, alloys with In or more Al, other substrates and the gaps are unchecked.", "properties": {"barrier for electrons": {"bar": "met", "least_change_taken_as_resolved": "0.2 eV"}}, "failed": {"barrier for holes": "an error in a change of 0.133 eV, against a bar of 0.06 and 0.125 for predicting no change"}}, "warnings": "An alloy is one small ordered cell, the interfaces are undoped, and the atoms don't vibrate. Whether a layer could be grown, or would relax its strain, separate or take another structure, is untested.", "definitions": "The barrier for electrons is the second layer's conduction edge less the first's, and that for holes is the first's valence edge less the second's. Of the four methods, the last is the result, and the only one that the check against measurements speaks of. The substrate only sets the lattice in the plane. Strain is positive under tension, against a lattice that in an alloy is interpolated linearly between calculated ones.", "barriers_from_the_first_layer_into_the_second_eV": {"r²SCAN": {"electrons": 0.267, "holes": -0.03}, "HSE06": {"electrons": 0.258, "holes": -0.019}, "dielectric-dependent hybrid": {"electrons": 0.292, "holes": 0.037}, "that hybrid with spin–orbit coupling": {"electrons": 0.292, "holes": 0.037}}, "calculated_alignment": "between straddling and staggered, as one barrier is under 0.1 eV", "layers": [{"material": "β-Al₀.₅Ga₁.₅O₃", "is_an_ordered_model_of_an_alloy": true, "strains_along_the_cell_vectors_in_the_plane_percent": [0.0, 0.0], "principal_strains_in_the_plane_percent": [-0.0, 0.0], "strain_along_the_growth_percent": -0.35, "mean_bonds_A": {"Al–O": 1.939, "Ga–O": 1.987, "Ga–O in tetrahedra": 1.842}, "electronic_permittivity_r2scan": 3.55, "share_of_exact_exchange": 0.282, "orbitals_of_the_edges_r2scan": {"valence": {"O 2p": 0.984, "Ga 3d": 0.011}, "conduction": {"O 2s": 0.308, "O 2p": 0.046, "Al 3s": 0.074, "Ga 4s": 0.559, "Ga 4p": 0.012}}, "gap_eV": {"r²SCAN": 3.394, "HSE06": 4.526, "dielectric-dependent hybrid": 5.583, "that hybrid with spin–orbit coupling": 5.583}, "structure_before_relaxing_A": {"symbols": ["O", "O", "O", "O", "O", "O", "O", "O", "O", "O", "O", "O", "Al", "Al", "Ga", "Ga", "Ga", "Ga", "Ga", "Ga"], "cell": [[5.761, 0.0, 0.0], [-2.910677, 11.787965, 0.0], [0.0, 0.0, 3.007]], "positions": [[0.153448, 1.945014, 0.0], [2.739896, 2.039318, 0.0], [0.036881, 5.846831, 0.0], [2.813442, 5.941134, 0.0], [0.110427, 9.748647, 0.0], [2.696875, 9.842951, 0.0], [4.26878, 0.047152, 1.5035], [1.565766, 3.854665, 1.5035], [4.152213, 3.948968, 1.5035], [-1.30189, 7.838997, 1.5035], [1.284557, 7.933301, 1.5035], [-1.418457, 11.740813, 1.5035], [2.962416, 4.007908, 0.0], [-0.112093, 7.780057, 0.0], [1.343246, 1.886074, 1.5035], [1.507077, 9.901891, 1.5035], [4.318034, 1.060917, 0.0], [-1.467711, 10.727048, 0.0], [-0.012373, 4.833066, 1.5035], [2.862695, 6.954899, 1.5035]]}, "structure_after_relaxing_A": {"symbols": ["O", "O", "O", "O", "O", "O", "O", "O", "O", "O", "O", "O", "Al", "Al", "Ga", "Ga", "Ga", "Ga", "Ga", "Ga"], "cell": [[5.761, 0.0, 0.0], [-2.910677, 11.787965, 0.0], [0.0, 0.0, 2.996331]], "positions": [[0.148571, 1.977294, -0.0], [2.762828, 2.112978, -0.0], [0.02595, 5.896006, -0.0], [2.824373, 5.89196, 0.0], [0.087495, 9.674987, 0.0], [2.701752, 9.810671, 0.0], [4.266325, 0.030011, 1.498166], [1.598847, 3.895765, 1.498166], [4.111105, 3.992489, 1.498166], [-1.260782, 7.795476, 1.498166], [1.251476, 7.8922, 1.498166], [-1.416002, 11.757954, 1.498166], [2.954173, 4.044732, -0.0], [-0.10385, 7.743233, 0.0], [1.365793, 1.907407, 1.498166], [1.48453, 9.880558, 1.498166], [4.314434, 1.085655, -0.0], [-1.464111, 10.702311, 0.0], [-0.021219, 4.838561, 1.498166], [2.871541, 6.949404, 1.498166]]}}, {"material": "β-Al₀.₇₅Ga₁.₂₅O₃", "is_an_ordered_model_of_an_alloy": true, "strains_along_the_cell_vectors_in_the_plane_percent": [0.4, 0.46], "principal_strains_in_the_plane_percent": [0.4, 0.48], "strain_along_the_growth_percent": -0.81, "mean_bonds_A": {"Al–O": 1.935, "Ga–O": 1.988, "Ga–O in tetrahedra": 1.844}, "electronic_permittivity_r2scan": 3.45, "share_of_exact_exchange": 0.29, "orbitals_of_the_edges_r2scan": {"valence": {"O 2p": 0.985, "Ga 4p": 0.005}, "conduction": {"O 2s": 0.307, "O 2p": 0.053, "Al 3s": 0.129, "Ga 4s": 0.496, "Ga 4p": 0.014}}, "gap_eV": {"r²SCAN": 3.63, "HSE06": 4.765, "dielectric-dependent hybrid": 5.911, "that hybrid with spin–orbit coupling": 5.912}, "structure_before_relaxing_A": {"symbols": ["O", "O", "O", "O", "O", "O", "O", "O", "O", "O", "O", "O", "Al", "Al", "Al", "Ga", "Ga", "Ga", "Ga", "Ga"], "cell": [[5.761, 0.0, 0.0], [-2.910677, 11.787965, 0.0], [0.0, 0.0, 2.983157]], "positions": [[0.153448, 1.945014, 0.0], [2.739896, 2.039318, 0.0], [0.036881, 5.846831, 0.0], [2.813442, 5.941134, 0.0], [0.110427, 9.748647, 0.0], [2.696875, 9.842951, 0.0], [4.26878, 0.047152, 1.491578], [1.565766, 3.854665, 1.491578], [4.152213, 3.948968, 1.491578], [-1.30189, 7.838997, 1.491578], [1.284557, 7.933301, 1.491578], [-1.418457, 11.740813, 1.491578], [2.962416, 4.007908, 0.0], [-0.112093, 7.780057, 0.0], [1.343246, 1.886074, 1.491578], [1.507077, 9.901891, 1.491578], [4.318034, 1.060917, 0.0], [-1.467711, 10.727048, 0.0], [-0.012373, 4.833066, 1.491578], [2.862695, 6.954899, 1.491578]]}, "structure_after_relaxing_A": {"symbols": ["O", "O", "O", "O", "O", "O", "O", "O", "O", "O", "O", "O", "Al", "Al", "Al", "Ga", "Ga", "Ga", "Ga", "Ga"], "cell": [[5.761, 0.0, 0.0], [-2.910677, 11.787965, 0.0], [0.0, 0.0, 2.966787]], "positions": [[0.211414, 1.956619, 0.0], [2.725374, 2.087708, 0.0], [0.024258, 5.882266, 0.0], [2.809977, 5.862163, 0.0], [0.081496, 9.694385, 0.0], [2.717696, 9.838119, 0.0], [4.272974, 0.055207, 1.483393], [1.576793, 3.831536, 1.483393], [4.103525, 3.952014, 1.483393], [-1.267443, 7.784532, 1.483393], [1.251488, 7.899414, 1.483393], [-1.410403, 11.830887, 1.483393], [2.930592, 4.011517, 0.0], [-0.104936, 7.744989, 0.0], [1.377729, 1.909043, 1.483393], [1.487856, 9.906498, 1.483393], [4.336124, 1.129476, 0.0], [-1.456069, 10.754822, 0.0], [-0.029177, 4.808006, 1.483393], [2.863963, 6.94045, 1.483393]]}}], "superlattice": {"thicknesses_A": {"β-Al₀.₅Ga₁.₅O₃": 10.5, "β-Al₀.₇₅Ga₁.₂₅O₃": 10.4}, "atoms_held": [2, 5, 9, 12, 16, 19, 22, 25, 29, 32, 36, 39, 44, 47, 50, 53, 58, 61, 64, 67, 71, 74, 78, 81, 85, 88, 93, 96, 100, 103, 107, 110, 113, 116, 121, 124, 127, 130, 135, 138], "structure_before_relaxing_A": {"symbols": ["O", "O", "O", "O", "O", "O", "O", "O", "O", "O", "O", "O", "O", "O", "O", "O", "O", "O", "O", "O", "O", "O", "O", "O", "O", "O", "O", "O", "O", "O", "O", "O", "O", "O", "O", "O", "O", "O", "O", "O", "O", "O", "Al", "Al", "Al", "Al", "Al", "Al", "Al", "Ga", "Ga", "Ga", "Ga", "Ga", "Ga", "Ga", "Ga", "Ga", "Ga", "Ga", "Ga", "Ga", "Ga", "Ga", "Ga", "Ga", "Ga", "Ga", "Ga", "Ga", "O", "O", "O", "O", "O", "O", "O", "O", "O", "O", "O", "O", "O", "O", "O", "O", "O", "O", "O", "O", "O", "O", "O", "O", "O", "O", "O", "O", "O", "O", "O", "O", "O", "O", "O", "O", "O", "O", "O", "O", "O", "O", "Al", "Al", "Al", "Al", "Al", "Al", "Al", "Al", "Al", "Al", "Al", "Ga", "Ga", "Ga", "Ga", "Ga", "Ga", "Ga", "Ga", "Ga", "Ga", "Ga", "Ga", "Ga", "Ga", "Ga", "Ga", "Ga"], "cell": [[5.761, 0.0, 0.0], [-2.910677, 11.787965, 0.0], [0.0, 0.0, 20.870913]], "positions": [[0.148571, 1.977294, -0.0], [0.148571, 1.977294, 2.996331], [0.148571, 1.977294, 5.992662], [0.148571, 1.977294, 8.988993], [2.762828, 2.112978, 2.996331], [2.762828, 2.112978, 5.992662], [2.762828, 2.112978, 8.988993], [0.02595, 5.896006, -0.0], [0.02595, 5.896006, 2.996331], [0.02595, 5.896006, 5.992662], [0.02595, 5.896006, 8.988993], [2.824373, 5.89196, 2.996331], [2.824373, 5.89196, 5.992662], [2.824373, 5.89196, 8.988993], [0.087495, 9.674987, -0.0], [0.087495, 9.674987, 2.996331], [0.087495, 9.674987, 5.992662], [0.087495, 9.674987, 8.988993], [2.701752, 9.810671, 2.996331], [2.701752, 9.810671, 5.992662], [2.701752, 9.810671, 8.988993], [4.266325, 0.030011, 1.498166], [4.266325, 0.030011, 4.494497], [4.266325, 0.030011, 7.490828], [1.598847, 3.895765, 1.498166], [1.598847, 3.895765, 4.494497], [1.598847, 3.895765, 7.490828], [1.598847, 3.895765, 10.487159], [4.111105, 3.992489, 1.498166], [4.111105, 3.992489, 4.494497], [4.111105, 3.992489, 7.490828], [-1.260782, 7.795476, 1.498166], [-1.260782, 7.795476, 4.494497], [-1.260782, 7.795476, 7.490828], [-1.260782, 7.795476, 10.487159], [1.251476, 7.8922, 1.498166], [1.251476, 7.8922, 4.494497], [1.251476, 7.8922, 7.490828], [-1.416002, 11.757954, 1.498166], [-1.416002, 11.757954, 4.494497], [-1.416002, 11.757954, 7.490828], [-1.416002, 11.757954, 10.487159], [2.954173, 4.044732, -0.0], [2.954173, 4.044732, 2.996331], [2.954173, 4.044732, 5.992662], [2.954173, 4.044732, 8.988993], [-0.10385, 7.743233, 2.996331], [-0.10385, 7.743233, 5.992662], [-0.10385, 7.743233, 8.988993], [1.365793, 1.907407, 1.498166], [1.365793, 1.907407, 4.494497], [1.365793, 1.907407, 7.490828], [1.48453, 9.880558, 1.498166], [1.48453, 9.880558, 4.494497], [1.48453, 9.880558, 7.490828], [1.48453, 9.880558, 10.487159], [4.314434, 1.085655, -0.0], [4.314434, 1.085655, 2.996331], [4.314434, 1.085655, 5.992662], [4.314434, 1.085655, 8.988993], [-1.464111, 10.702311, 2.996331], [-1.464111, 10.702311, 5.992662], [-1.464111, 10.702311, 8.988993], [-0.021219, 4.838561, 1.498166], [-0.021219, 4.838561, 4.494497], [-0.021219, 4.838561, 7.490828], [2.871541, 6.949404, 1.498166], [2.871541, 6.949404, 4.494497], [2.871541, 6.949404, 7.490828], [2.871541, 6.949404, 10.487159], [0.211414, 1.956619, 11.970552], [0.211414, 1.956619, 14.937339], [0.211414, 1.956619, 17.904126], [2.725374, 2.087708, 11.970552], [2.725374, 2.087708, 14.937339], [2.725374, 2.087708, 17.904126], [2.725374, 2.087708, 0.0], [0.024258, 5.882266, 11.970552], [0.024258, 5.882266, 14.937339], [0.024258, 5.882266, 17.904126], [2.809977, 5.862163, 11.970552], [2.809977, 5.862163, 14.937339], [2.809977, 5.862163, 17.904126], [2.809977, 5.862163, 0.0], [0.081496, 9.694385, 11.970552], [0.081496, 9.694385, 14.937339], [0.081496, 9.694385, 17.904126], [2.717696, 9.838119, 11.970552], [2.717696, 9.838119, 14.937339], [2.717696, 9.838119, 17.904126], [2.717696, 9.838119, 0.0], [4.272974, 0.055207, 10.487158], [4.272974, 0.055207, 13.453945], [4.272974, 0.055207, 16.420732], [4.272974, 0.055207, 19.387519], [1.576793, 3.831536, 13.453945], [1.576793, 3.831536, 16.420732], [1.576793, 3.831536, 19.387519], [4.103525, 3.952014, 10.487158], [4.103525, 3.952014, 13.453945], [4.103525, 3.952014, 16.420732], [4.103525, 3.952014, 19.387519], [-1.267443, 7.784532, 13.453945], [-1.267443, 7.784532, 16.420732], [-1.267443, 7.784532, 19.387519], [1.251488, 7.899414, 10.487158], [1.251488, 7.899414, 13.453945], [1.251488, 7.899414, 16.420732], [1.251488, 7.899414, 19.387519], [1.500274, 0.042922, 13.453945], [1.500274, 0.042922, 16.420732], [1.500274, 0.042922, 19.387519], [2.930592, 4.011517, 11.970552], [2.930592, 4.011517, 14.937339], [2.930592, 4.011517, 17.904126], [-0.104936, 7.744989, 11.970552], [-0.104936, 7.744989, 14.937339], [-0.104936, 7.744989, 17.904126], [-0.104936, 7.744989, 0.0], [1.377729, 1.909043, 10.487158], [1.377729, 1.909043, 13.453945], [1.377729, 1.909043, 16.420732], [1.377729, 1.909043, 19.387519], [1.487856, 9.906498, 13.453945], [1.487856, 9.906498, 16.420732], [1.487856, 9.906498, 19.387519], [4.336124, 1.129476, 11.970552], [4.336124, 1.129476, 14.937339], [4.336124, 1.129476, 17.904126], [-1.456069, 10.754822, 11.970552], [-1.456069, 10.754822, 14.937339], [-1.456069, 10.754822, 17.904126], [-1.456069, 10.754822, 0.0], [-0.029177, 4.808006, 10.487158], [-0.029177, 4.808006, 13.453945], [-0.029177, 4.808006, 16.420732], [-0.029177, 4.808006, 19.387519], [2.863963, 6.94045, 13.453945], [2.863963, 6.94045, 16.420732], [2.863963, 6.94045, 19.387519]]}, "structure_after_relaxing_A": {"symbols": ["O", "O", "O", "O", "O", "O", "O", "O", "O", "O", "O", "O", "O", "O", "O", "O", "O", "O", "O", "O", "O", "O", "O", "O", "O", "O", "O", "O", "O", "O", "O", "O", "O", "O", "O", "O", "O", "O", "O", "O", "O", "O", "Al", "Al", "Al", "Al", "Al", "Al", "Al", "Ga", "Ga", "Ga", "Ga", "Ga", "Ga", "Ga", "Ga", "Ga", "Ga", "Ga", "Ga", "Ga", "Ga", "Ga", "Ga", "Ga", "Ga", "Ga", "Ga", "Ga", "O", "O", "O", "O", "O", "O", "O", "O", "O", "O", "O", "O", "O", "O", "O", "O", "O", "O", "O", "O", "O", "O", "O", "O", "O", "O", "O", "O", "O", "O", "O", "O", "O", "O", "O", "O", "O", "O", "O", "O", "O", "O", "Al", "Al", "Al", "Al", "Al", "Al", "Al", "Al", "Al", "Al", "Al", "Ga", "Ga", "Ga", "Ga", "Ga", "Ga", "Ga", "Ga", "Ga", "Ga", "Ga", "Ga", "Ga", "Ga", "Ga", "Ga", "Ga"], "cell": [[5.761, 0.0, 0.0], [-2.910677, 11.787965, 0.0], [0.0, 0.0, 20.870913]], "positions": [[0.180378, 1.963955, -0.055416], [0.14795, 1.981476, 2.991567], [0.148571, 1.977294, 5.992662], [0.183719, 1.963677, 9.048571], [2.760011, 2.112413, 2.995847], [2.762828, 2.112978, 5.992662], [2.747583, 2.101798, 9.03139], [0.026047, 5.889694, 0.00813], [0.026893, 5.8952, 2.997312], [0.02595, 5.896006, 5.992662], [0.028004, 5.890053, 8.986267], [2.824032, 5.886824, 2.998384], [2.824373, 5.89196, 5.992662], [2.815873, 5.878651, 8.984282], [0.08354, 9.684752, 0.007451], [0.0873, 9.67702, 2.996817], [0.087495, 9.674987, 5.992662], [0.085092, 9.685602, 8.986389], [2.700068, 9.813076, 2.99715], [2.701752, 9.810671, 5.992662], [2.709843, 9.826877, 8.987003], [4.272513, 0.044874, 1.495132], [4.266325, 0.030011, 4.494497], [4.274557, 0.044131, 7.498434], [1.595507, 3.887197, 1.497801], [1.598847, 3.895765, 4.494497], [1.596117, 3.887636, 7.493331], [1.579731, 3.839684, 10.482408], [4.110947, 3.974264, 1.499137], [4.111105, 3.992489, 4.494497], [4.111303, 3.978445, 7.492961], [-1.262643, 7.790563, 1.504065], [-1.260782, 7.795476, 4.494497], [-1.260749, 7.789845, 7.489299], [-1.263615, 7.788203, 10.473629], [1.251951, 7.896163, 1.499456], [1.251476, 7.8922, 4.494497], [1.252464, 7.896439, 7.493688], [-1.41498, 11.764861, 1.507884], [-1.416002, 11.757954, 4.494497], [-1.413053, 11.7645, 7.484435], [-1.408547, 11.822543, 10.472079], [2.943834, 4.02806, 0.007874], [2.952387, 4.03771, 2.998368], [2.954173, 4.044732, 5.992662], [2.944942, 4.028696, 8.987456], [-0.103504, 7.744802, 2.997731], [-0.10385, 7.743233, 5.992662], [-0.103515, 7.745492, 8.984142], [1.356412, 1.905887, 1.482479], [1.365793, 1.907407, 4.494497], [1.358103, 1.905832, 7.50555], [1.485534, 9.891966, 1.498256], [1.48453, 9.880558, 4.494497], [1.48714, 9.889893, 7.49361], [1.488403, 9.894968, 10.480398], [4.324926, 1.107439, -0.001349], [4.313129, 1.090375, 2.998885], [4.314434, 1.085655, 5.992662], [4.327182, 1.106701, 8.996286], [-1.465038, 10.702598, 2.998043], [-1.464111, 10.702311, 5.992662], [-1.459129, 10.729894, 8.996302], [-0.025528, 4.832983, 1.503987], [-0.021219, 4.838561, 4.494497], [-0.024348, 4.83549, 7.488155], [2.868375, 6.946113, 1.502314], [2.871541, 6.949404, 4.494497], [2.86939, 6.947618, 7.492122], [2.867996, 6.943611, 10.476668], [0.215411, 1.948478, 11.97308], [0.211414, 1.956619, 14.937339], [0.212435, 1.95158, 17.897868], [2.730717, 2.08848, 11.965872], [2.725374, 2.087708, 14.937339], [2.727538, 2.087984, 17.90337], [2.743811, 2.099397, -0.037895], [0.02742, 5.885146, 11.963622], [0.024258, 5.882266, 14.937339], [0.024462, 5.883686, 17.904603], [2.80941, 5.869737, 11.964004], [2.809977, 5.862163, 14.937339], [2.809009, 5.867813, 17.90635], [2.816228, 5.876621, 0.011024], [0.081457, 9.691723, 11.96529], [0.081496, 9.694385, 14.937339], [0.080912, 9.691759, 17.904747], [2.718778, 9.837641, 11.965377], [2.717696, 9.838119, 14.937339], [2.718776, 9.835586, 17.904719], [2.709834, 9.826483, 0.007197], [4.270484, 0.040563, 10.484162], [4.273638, 0.054314, 13.452887], [4.272974, 0.055207, 16.420732], [4.268285, 0.040235, 19.383404], [1.577098, 3.831532, 13.449808], [1.576793, 3.831536, 16.420732], [1.578467, 3.83902, 19.385591], [4.103744, 3.976368, 10.478835], [4.102855, 3.957293, 13.449887], [4.103525, 3.952014, 16.420732], [4.103265, 3.971811, 19.388521], [-1.265491, 7.782556, 13.450578], [-1.267443, 7.784532, 16.420732], [-1.265144, 7.787554, 19.393691], [1.253098, 7.898505, 10.47831], [1.252626, 7.900942, 13.45233], [1.251488, 7.899414, 16.420732], [1.251874, 7.897366, 19.389597], [1.503465, 0.041386, 13.450852], [1.500274, 0.042922, 16.420732], [1.499957, 0.036473, 19.395349], [2.933026, 4.019349, 11.96283], [2.930592, 4.011517, 14.937339], [2.931191, 4.018562, 17.906171], [-0.10454, 7.744881, 11.964355], [-0.104936, 7.744989, 14.937339], [-0.105321, 7.743666, 17.905232], [-0.104071, 7.744802, 0.009721], [1.384875, 1.910427, 10.497365], [1.379195, 1.909563, 13.456266], [1.377729, 1.909043, 16.420732], [1.38364, 1.912128, 19.371513], [1.489334, 9.904157, 13.45135], [1.487856, 9.906498, 16.420732], [1.487376, 9.895291, 19.38795], [4.339201, 1.122182, 11.965182], [4.336124, 1.129476, 14.937339], [4.337365, 1.125387, 17.906072], [-1.454757, 10.754631, 11.965309], [-1.456069, 10.754822, 14.937339], [-1.455631, 10.75378, 17.905005], [-1.459815, 10.73066, -0.00241], [-0.02327, 4.816831, 10.473584], [-0.028143, 4.8121, 13.44918], [-0.029177, 4.808006, 16.420732], [-0.024607, 4.814998, 19.393548], [2.864514, 6.940863, 13.452189], [2.863963, 6.94045, 16.420732], [2.866781, 6.943674, 19.391761]]}}, "run_times": ["r²SCAN relaxation of a strained layer in the DFT code, 2 runs (20 atoms): 24 to 26 s each on 16 vCPUs (AMD EPYC, Intel Xeon).", "r²SCAN bands and permittivity of a strained layer in the DFT code, 2 runs (20 atoms): 60 to 130 s each on 16 vCPUs (AMD EPYC, Intel Xeon).", "r²SCAN, HSE06, dielectric-dependent hybrid and spin–orbit levels of a strained layer in the DFT code, 2 runs (20 atoms): 65 to 115 s each on 16 vCPUs (AMD EPYC, Intel Xeon).", "r²SCAN relaxation of the superlattice (140 atoms): 83 s on 16 vCPUs (AMD EPYC)."]}